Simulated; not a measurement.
{"fragment": "H2O", "formula": "H2O", "covered_by": "F*, 12 in the cell, or 11.9 a nm²", "face": "Rh(111)", "about": "Part of a network of reactions for the thermal atomic layer deposition of Rh on itself. The slab was cut from the crystal at rev-vdW-DF2's lattice (a = 3.811 Å), and is 6.6 Å thick, with its lowest 50% of atoms held. In rev-vdW-DF2's tests of this slab with Cl, CO and an adatom, a finer k-mesh than the energies' moved an energy of adsorption by up to 0.01 eV (0.6%), a wider cell (where the site was the same) by 0.04 eV (2.1%), and more held layers by 0.06 eV (3.0%), where the percentages are of those energies' mean size. The clean slab has no moment in rev-vdW-DF2, but r²SCAN+rVV10 has a magnetic state that is 3 meV an atom lower, which isn't used.", "method": "Plane-wave PAW DFT in our DFT code. rev-vdW-DF2 made the structures and vibrations, from starts that learned potentials proposed, and r²SCAN+rVV10, optB88-vdW and RPBE are single points on those structures. optB88-vdW is close kin to rev-vdW-DF2, so their agreement shows little. RPBE has no dispersion, so it binds large fragments too weakly, to the slab and to each other. A star marks what is adsorbed. Energies are electronic, with no zero-point energy unless they say so. PET-MAD ran with D3 dispersion. The slab is Rh64, with its lowest 32 atoms held, in a cell of 1.01 nm² by 22.5 Å, with a dipole correction. Its k-mesh is 2×2 shifted for structures and 3×3 shifted for energies, which are extrapolated from a Gaussian smearing of 0.2 eV. Each energy had a search for lower electronic states. rev-vdW-DF2's also tested for a magnet, and the other methods have spin only where it found one. In a bond or a structure the slab's atoms are marked (s) and the layer's (l), and z is from the slab's highest atom under the layer alone. Atoms count as bonded within 1.22 times the sum of their covalent radii plus 0.1 Å, and hollows of different stacking aren't told apart. Wavenumbers are with the slab held still, so by the reduced mass the stretch of a bond to one of its atoms is too low, by up to about half where that atom is much the lighter. The layer is held still too, so the stretch of a heavy atom's bond to one of its light atoms can be several times too low. The layer's copies are spectators, and whatever the equation names is added to them. Every structure has that same count, which stay whole on the slab but are arranged anew, and its energy is taken against the layer alone, as its own search arranged it, which needn't be the lowest way. What is added can squeeze the spectators into the rest of a small cell, which can cost more than on a wide face at this coverage. Only a metal atom that is added, bare or in a complex, may bond to spectators, and not if one of its ligands is their like. Any other bond to one counts as another species, and so as another step. Whether such a layer would form, or last at a process's temperature, isn't tested here.", "the_layer_alone_in_rev-vdW-DF2": {"copies_by_their_bonds": {"F to 2 Rh": 6, "F to 1 Rh": 4, "F to 3 Rh": 2}}, "known_errors": ["Against 9 binding energies of H, O and small molecules on Ru, Rh and Ir, derived from measurements, the mean absolute error was 0.33 eV (29% of the mean size) in rev-vdW-DF2, 0.49 (43%) in r²SCAN+rVV10, 0.33 (29%) in optB88-vdW and 0.29 (25%) in RPBE. In rev-vdW-DF2, all of them were too strong. RPBE's error is mostly that of NH₃ and two alkanes, which it binds too weakly or not at all. In rev-vdW-DF2, 7 differences between them of over 0.2 eV (0.61 on average) were 25% off, and 100% had the right sign. So rev-vdW-DF2 missed our pass mark (0.2 eV and 25%, with differences under 50% off and 85% right in sign). Trends between faces are barely tested. No measured case had a halogen, a precursor or a large ligand, or was on Mo or a compound.", "That check is of clean faces. Among spectators only two values were checked, water's binding among O on Ru and CO's barrier to burning among O on Rh (with 0.44 of a layer, against the measured 0.5), and the mean absolute error was 0.18 eV (20% of the mean size) in rev-vdW-DF2, 0.33 (37%) in r²SCAN+rVV10, 0.18 (21%) in optB88-vdW and 0.27 (30%) in RPBE. These are too few for a pass.", "A lower arrangement may exist. A fragment that is no step's reactant has seldom had such a start.", "Of 161 random states and tops on covered faces, a search twice as long from another seed found one lower by over 0.1 eV for 29 (18%), by 1.12 eV at most, and only a higher one for 25. It found one for 1 of the 2 that had none.", "In 14 random cases with no spin in the narrower cells, VASP's r²SCAN+rVV10 gave the saddles' heights over their two ends within 0.008 eV of this program's on average (1.0% of their mean size), and 0.04 eV at worst."], "search": "The learned potential PET-MAD relaxed 72 starts, and then 32 changes to the lowest. Another learned potential relaxed the lowest again. DFT relaxed 5 of the proposed structures.", "reaction": "H2O(g) → H2O*", "its_energy_eV": {"covered": {"rev-vdW-DF2": -1.51, "r²SCAN+rVV10": -1.69, "optB88-vdW": -1.52, "RPBE": -0.77, "range": "0.92 eV, 67% of their mean size (0.18 eV without RPBE)", "signs": "agree"}, "clean": {"rev-vdW-DF2": -0.5, "r²SCAN+rVV10": -0.64, "optB88-vdW": -0.51, "RPBE": -0.08}}, "rise_from_the_clean_face_eV": {"rev-vdW-DF2": -1.0, "r²SCAN+rVV10": -1.05, "optB88-vdW": -1.0, "RPBE": -0.69, "range": "0.36 eV, 39% of their mean size (0.05 eV without RPBE)", "signs": "agree"}, "in_rev-vdW-DF2": {"bonded": "O to 1 Rh", "bonded_on_the_clean_face": "O to 1 Rh", "bonds_to_the_slab_Å": {"O1–Rh(s)": [2.07]}, "own_bonds_Å": {"O1–H2": 1.0, "O1–H3": 1.0}, "bader_charge_e": 0.24, "bader_charges_e": {"O1": -1.04, "H2": 0.64, "H3": 0.64}, "work_function_eV": {"the_layer_alone": 8.14, "with_it": 7.79}, "wavenumbers_cm-1": "211 227 396 499 881 964 1493 3104 3191", "to_the_nearest_spectators_Å": ["H2–F(l) 1.67", "H3–F(l) 1.70", "H3–F(l) 2.37"], "structure_Å": "O1 0.00 0.00 2.05; H2 0.48 -0.84 2.31; H3 0.55 0.79 2.32; Rh(s) -0.06 0.02 -0.02; F(l) 1.20 -2.29 1.92; F(l) 1.14 2.33 1.90; F(l) 2.77 0.10 1.87"}, "run_times": ["a search for a fragment's layers with the learned potential PET-MAD (88 atoms): 1,709 s on 16 vCPUs (AMD EPYC).", "anneals by molecular dynamics, and relaxations with a learned potential, and not DFT (76 atoms): 104 s on one shared H100.", "relaxations with a learned potential, and not DFT, 2 runs (76 to 79 atoms): 2 s each on one shared H100.", "rev-vdW-DF2 relaxation of a slab in our DFT code, 9 runs (76 to 79 atoms): 58 to 262 s each on 16 vCPUs (AMD EPYC, Intel Xeon).", "rev-vdW-DF2 single point on a slab in our DFT code, with a search for lower electronic states, 3 runs (76 to 79 atoms): 21 to 414 s each on 16 vCPUs (AMD EPYC, Intel Xeon).", "a search for a fragment's poses with the learned potential PET-MAD (67 atoms): 63 s on 16 vCPUs (AMD EPYC).", "a search for a fragment's poses among spectators with the learned potential PET-MAD (79 atoms): 462 s on 16 vCPUs (Intel Xeon).", "r²SCAN+rVV10 single point on a slab in our DFT code, with a search for lower electronic states, 2 runs (76 to 79 atoms): 120 to 216 s each on 16 vCPUs (AMD EPYC).", "optB88-vdW single point on a slab in our DFT code, with a search for lower electronic states, 2 runs (76 to 79 atoms): 36 to 82 s each on 16 vCPUs (AMD EPYC, Intel Xeon).", "RPBE single point on a slab in our DFT code, with a search for lower electronic states, 2 runs (76 to 79 atoms): 35 to 162 s each on 16 vCPUs (AMD EPYC, Intel Xeon).", "rev-vdW-DF2 force constants of an adsorbate by finite differences in our DFT code (79 atoms): 231 s on 16 vCPUs (AMD EPYC)."]}